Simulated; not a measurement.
{"formula": "Y6FeAs2", "space_group": "Pmc2_1", "property": "magnetic moments under pressure", "method": {"name": "r²SCAN, from cells of slightly less and more volume with the shape and atoms relaxed, at 0 K", "program": "dft", "known_error": "In our tests of r²SCAN on three strongly magnetic metals, the net moment's fall with pressure was within 12% of the measured one in two of them, but three times too small in YFe₂, and in 29 crystals whose d ln m/d ln V was 1 or more, another meta-GGA found no magnetic order in half, and typically differed by a factor of two in the rest."}, "notes": ["The remaining notes are on the crystal's structure and ground state.", "r²SCAN puts the magnetic metals Cr, Fe and Co too low in energy beside many of their compounds, so one that has been made can seem unstable, most of all where that element is among its competing phases.", "r²SCAN can give a metal moments that are too large, or that the real one lacks, and can choose the wrong order."], "caution": "Some of these results are doubtful; see the notes after them.", "values": {"log_moment_slope_with_log_volume": 0.92, "hydrostatic_bulk_modulus_GPa": 63.2}, "structure": {"cell": {"a": 4.177, "b": 13.653, "c": 7.949}, "sites": [["Y", "2a", 0, 0.0415, 0], ["Y", "2a", 0, 0.2498, 0.372], ["Y", "2a", 0, 0.4552, 0.9885], ["Y", "2b", 0.5, 0.1295, 0.6695], ["Y", "2b", 0.5, 0.2479, 0.0348], ["Y", "2b", 0.5, 0.3731, 0.6584], ["Fe", "2a", 0, 0.2606, 0.7975], ["As", "2b", 0.5, 0.0824, 0.2926], ["As", "2b", 0.5, 0.4168, 0.2826]], "relaxed_in": "r²SCAN", "starting_structure": "a calculated one from the Open Quantum Materials Database"}, "ground_state": {"method": "r²SCAN", "program": "dft", "energy_above_hull_meV_per_atom": 106, "magnetic_order": "ferrimagnetic"}, "notes_on_the_results": {"notes": ["With 2% less and more volume (steps of 0.02 in ln V), and the shape and atoms relaxed, in the same magnetic order, the pressure changes by +1.31 and −1.22 GPa, which is a bulk modulus of 63.2 GPa. Each 1% of volume changes a by 0.48%, b by 0.27% and c by 0.26%.", "The integral of the spin density's size, which is 0.88 μB per atom, changes by −1.89% when squeezed and by +1.77% when stretched, so d ln m/d ln V is 0.92. The net moment changes by −0.029 and +0.025 μB per formula unit.", "Its elastic constants didn't settle whether the structure is mechanically stable, and these results are for it with its symmetry kept.", "The remaining notes are on the crystal's structure and ground state.", "The crystal's relaxation began in space group P-62m with 9 atoms in the primitive cell, and didn't keep that symmetry."]}, "run_times": {"this_property": ["r²SCAN relaxation in a fixed cell, 8 runs (36 atoms, 100 k-points, spin-polarised, 4 steps): 6.4 to 12 min each on 16 vCPUs (Intel Xeon), summing to 71 min."]}}